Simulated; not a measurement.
{"material": "amorphous SiO₂/largely crystalline HfO₂ with an oxide layer of 50% Al and 50% Ce, at 10.9×10¹⁴ cations/cm²", "family": "thinner and thicker dipole layers between amorphous silica and largely crystalline hafnia", "design": {"dopant": "Al", "codopant": "Ce", "share": 50, "cations": 12}, "added_cations_1e14_per_cm2": {"Al": 5.44, "Ce": 5.44}, "method": "Learned potentials made this structure. NEP89 quenched the two films, and PET-MAD relaxed them, and then, with every mass set to 25 u, melted the middle of the stack at 5000 K, held it at 3200 K for 4.5 ps, cooled it to 1400 K in 9 ps and then to 100 K, and relaxed it. r²SCAN at 500 eV (PAW, Γ point, dipole correction) then relaxed it for up to 12 steps, towards 0.12 eV/Å. Atoms tagged 0 stayed where the potentials put them, and those tagged 2 moved as one body. The undoped stacks' and crystalline oxides' values were calculated beforehand in the DFT code, with the same PAW files. A threshold shift is the vacuum step of a blank, which is the same stack with a layer of HfO₂, less this stack's. The blank's layer has as many cations as this one. What HSE06 adds to the blank is taken from a blank with eight. No cell was tested for whether bonds still join the silica to the hafnia.", "check_against_measurements": "At this dose the method failed its check. With La, Al and Y, mean shifts from the blank were 0.37 V off, where predicting no shift gives 0.29, though the three came out in the measured order. From the stack with no layer, which wasn't the check's zero, they were 0.20 V off. The measured values were interpolated or scaled from other doses, and the other elements and quantities are unchecked at this one. Measured with Al alone, in other stacks: +40 mV for each 10¹⁴/cm² (Suarez-Segovia et al., IEEE Electron Device Letters), and +0.12 V for 0.56 nm of its oxide (Zheng et al., IEEE Transactions on Electron Devices, 2022). No measured shift was compared for Ce.", "limits": "There is no silicon channel, gate metal or fixed charge, and the layer was put at the interface by hand. The potentials have no explicit long-range electrostatics. PET-MAD's energies favour large dipoles more than r²SCAN's do, so it probably exaggerates differences between layers. The slab's free faces can set its gap. The melt's height is fixed by an assumed volume for each oxide, which the added thickness mostly repeats.", "note": "This is one small glass. Its step scatters from glass to glass by 0.6 to 1.2 V, depending on the layer, so only the mean of many is a prediction. A state's shares are as the DFT code divides it among the atoms, and another division would give other shares.", "zero_of_the_shifts": "The blank only adds HfO₂ to HfO₂, which should shift nothing, yet its vacuum step lies 0.41 ± 0.05 V from that of the stack with no layer, for an unknown cause. So the zero of these shifts is unsure by about that much, and those from the blank were mostly more negative than the measured ones.", "threshold_shift_of_all_cells_V": {"mean": -0.475, "standard_error": 0.065, "cells": 122, "mean_from_the_stack_with_no_layer": -0.058}, "r2SCAN": {"vacuum_step_hafnia_less_silica_eV": -0.118, "slab_gap_eV": 0.392, "highest_filled_state_shares": {"O": 0.96, "Si": 0.0, "Hf": 0.04, "Ce": 0.0, "Al": 0.0}, "lowest_empty_state_shares": {"O": 0.03, "Si": 0.0, "Hf": 0.0, "Ce": 0.96, "Al": 0.0}, "threshold_shift_V": -1.752, "largest_force_left_eV_per_angstrom": 0.19, "dopants": {"Al": {"effective_coordination_number": 3.96, "oxygen_bond_angstrom": 1.752, "share_of_its_oxygens_on_Si": 0.43, "share_of_its_oxygens_on_Hf": 0.48}, "Ce": {"effective_coordination_number": 4.43, "oxygen_bond_angstrom": 2.206, "share_of_its_oxygens_on_Si": 0.5, "share_of_its_oxygens_on_Hf": 0.46}}, "Si_O_Si_bridges": 37, "oxygens_on_one_Si": 22, "O_O_bonds": 0}, "structure_from_the_learned_potentials": {"cell_angstrom": [10.5, 10.5, 30.0], "elements": "O Si Si O Si Si O O O O O O O O Si Si O Si O O Si O Si O O O O O O O O O Si Si Si Si O Si O O O O O O O O O Si Si Si O O Si O Si Si Si O O Si O Si O O O O O O O O Si O O O O Hf O Hf Hf O O Hf O O Hf O O O O O O O O O Hf O O O O Hf Hf O Hf Hf Hf O O Hf O Hf O O Hf Hf Hf O Hf O Hf Hf O Hf O O O O O O O O O O O O Hf O O Hf O O Hf Hf O O O Ce O O Al O Al Ce O Ce Ce Ce O O O O Ce O O O Al Al O Al O O O O O O Al O O", "tags": "001111010100100111101010100001111000001110011111100001000101111000001001212112212111211222221112121212211222212222211212111111122121111222211212111111111111111111111111111111111", "positions_angstrom": [[3.792, 8.636, 7.619], [7.759, 6.128, 5.886], [9.619, 1.035, 9.284], [5.283, 6.774, 12.444], [10.498, 8.779, 8.856], [5.964, 10.497, 11.679], [2.529, 9.743, 5.69], [3.853, 5.382, 9.761], [0.84, 8.974, 7.494], [9.788, 7.359, 8.757], [9.82, 1.981, 8.022], [0.315, 0.647, 6.002], [1.005, 8.769, 10.104], [5.934, 2.507, 5.596], [5.158, 8.145, 8.361], [9.509, 1.148, 11.654], [1.713, 4.413, 11.323], [3.166, 1.218, 9.028], [7.629, 3.668, 14.657], [5.305, 6.587, 7.978], [8.761, 3.028, 15.624], [7.894, 6.068, 7.497], [5.588, 2.889, 11.487], [7.062, 10.428, 5.55], [6.046, 2.742, 9.939], [6.581, 5.103, 5.438], [7.075, 1.338, 7.748], [5.059, 8.904, 5.313], [7.426, 7.683, 5.477], [5.099, 8.115, 9.97], [1.54, 10.464, 13.955], [6.164, 0.112, 10.052], [9.146, 6.26, 11.453], [0.003, 4.905, 6.025], [1.467, 10.311, 6.775], [2.9, 5.617, 5.819], [6.392, 8.9, 7.618], [5.436, 4.038, 5.904], [4.17, 3.615, 11.816], [2.982, 7.761, 11.59], [8.456, 1.403, 10.389], [0.161, 3.307, 5.872], [8.515, 2.015, 5.699], [6.646, 3.775, 12.292], [9.394, 2.356, 12.69], [3.14, 0.103, 10.197], [2.811, 2.611, 9.773], [5.659, 6.356, 17.176], [6.068, 1.378, 9.035], [7.073, 1.446, 6.13], [10.377, 5.223, 7.624], [4.625, 1.343, 8.327], [3.629, 8.592, 5.983], [8.828, 5.422, 9.994], [6.535, 8.962, 5.979], [9.963, 1.967, 6.402], [4.356, 5.309, 8.243], [5.414, 1.435, 12.162], [9.2, 5.596, 5.304], [2.661, 3.13, 11.321], [4.813, 9.428, 12.132], [4.611, 7.916, 11.527], [9.431, 9.999, 8.859], [1.372, 5.433, 5.351], [4.016, 4.548, 5.232], [2.956, 5.472, 7.445], [5.168, 4.098, 7.519], [2.117, 0.875, 7.849], [8.768, 3.595, 17.157], [3.246, 7.139, 5.412], [9.157, 5.873, 8.477], [7.287, 10.174, 12.481], [4.45, 7.51, 24.768], [6.533, 6.714, 18.474], [0.953, 10.324, 24.723], [6.069, 10.459, 20.703], [4.214, 1.196, 20.642], [0.952, 3.704, 23.233], [4.453, 8.956, 23.246], [2.243, 7.272, 19.213], [6.204, 5.119, 22.751], [10.448, 5.002, 16.935], [1.152, 9.103, 21.055], [3.682, 2.299, 18.126], [4.452, 3.703, 23.235], [9.958, 8.325, 18.921], [1.138, 3.258, 17.412], [6.204, 10.369, 22.761], [0.951, 5.069, 24.708], [7.95, 10.323, 24.722], [7.954, 5.07, 24.708], [2.702, 5.118, 22.752], [7.952, 4.013, 21.085], [8.827, 5.26, 12.645], [2.806, 10.16, 20.595], [7.95, 2.266, 24.764], [1.672, 8.377, 16.676], [7.95, 7.51, 24.766], [3.332, 9.859, 18.582], [6.201, 6.366, 24.338], [3.069, 2.798, 20.093], [4.45, 2.264, 24.766], [0.952, 8.957, 23.248], [7.624, 2.922, 19.081], [0.233, 1.772, 18.425], [2.703, 2.589, 22.951], [9.702, 7.843, 22.956], [7.952, 8.957, 23.247], [9.701, 10.369, 22.766], [2.806, 5.713, 20.68], [6.201, 7.842, 22.955], [2.701, 10.37, 22.764], [9.701, 6.364, 24.338], [9.7, 1.122, 24.347], [2.702, 6.365, 24.338], [1.628, 1.248, 19.756], [9.874, 4.838, 20.606], [0.952, 2.266, 24.763], [7.95, 8.091, 19.28], [6.201, 1.118, 24.345], [4.44, 9.158, 21.133], [3.243, 0.778, 16.97], [8.549, 8.656, 14.52], [2.999, 4.571, 18.988], [8.047, 8.6, 17.094], [7.65, 9.132, 20.969], [10.115, 5.519, 18.754], [9.701, 2.59, 22.952], [4.456, 10.322, 24.72], [0.773, 6.364, 21.03], [4.453, 5.069, 24.708], [4.263, 3.958, 21.178], [8.133, 6.476, 20.456], [9.652, 2.968, 19.563], [6.315, 5.476, 20.616], [9.703, 5.118, 22.75], [6.2, 2.59, 22.952], [7.95, 3.705, 23.233], [2.702, 7.844, 22.956], [1.293, 3.841, 21.011], [3.176, 3.99, 16.927], [2.702, 1.12, 24.346], [7.148, 1.449, 20.203], [0.952, 7.51, 24.767], [2.118, 1.966, 12.34], [5.367, 5.183, 13.944], [9.85, 10.208, 12.318], [3.686, 4.703, 14.671], [0.72, 7.766, 20.008], [8.435, 7.682, 11.687], [8.098, 7.442, 15.693], [7.269, 0.227, 16.632], [0.276, 1.165, 10.489], [1.137, 1.892, 14.452], [1.898, 10.005, 11.764], [1.894, 6.273, 10.317], [6.737, 1.877, 17.477], [8.842, 1.415, 15.452], [10.232, 3.629, 15.119], [9.532, 6.555, 16.099], [10.366, 9.216, 16.765], [6.484, 6.678, 15.768], [6.178, 4.188, 19.169], [4.349, 7.448, 17.325], [8.265, 3.703, 12.995], [4.769, 9.087, 17.935], [4.887, 10.168, 16.509], [8.543, 9.023, 12.801], [1.955, 5.652, 16.741], [4.605, 6.496, 20.696], [9.309, 0.415, 17.939], [4.966, 4.946, 16.894], [3.031, 2.29, 15.615], [6.227, 9.473, 18.816], [2.543, 7.126, 17.509], [1.218, 0.614, 16.794], [0.245, 6.565, 11.453]]}, "structure_after_r2SCAN": {"cell_angstrom": [10.5, 10.5, 30.0], "elements": "O Si Si O Si Si O O O O O O O O Si Si O Si O O Si O Si O O O O O O O O O Si Si Si Si O Si O O O O O O O O O Si Si Si O O Si O Si Si Si O O Si O Si O O O O O O O O Si O O O O Hf O Hf Hf O O Hf O O Hf O O O O O O O O O Hf O O O O Hf Hf O Hf Hf Hf O O Hf O Hf O O Hf Hf Hf O Hf O Hf Hf O Hf O O O O O O O O O O O O Hf O O Hf O O Hf Hf O O O Ce O O Al O Al Ce O Ce Ce Ce O O O O Ce O O O Al Al O Al O O O O O O Al O O", "tags": "001111010100100111101010100001111000001110011111100001000101111000001001212112212111211222221112121212211222212222211212111111122121111222211212111111111111111111111111111111111", "positions_angstrom": [[3.792, 8.636, 7.619], [7.759, 6.128, 5.886], [9.672, 0.999, 9.25], [5.513, 6.839, 12.39], [10.533, 8.748, 8.874], [6.065, 10.492, 11.69], [2.529, 9.743, 5.69], [3.868, 5.378, 9.767], [0.84, 8.974, 7.494], [9.797, 7.344, 8.761], [9.82, 1.981, 8.022], [0.315, 0.647, 6.002], [1.034, 8.695, 10.128], [5.934, 2.507, 5.596], [5.158, 8.145, 8.361], [9.794, 1.319, 11.541], [1.793, 4.346, 11.347], [3.172, 1.194, 9.018], [8.318, 3.602, 14.523], [5.305, 6.587, 7.978], [9.65, 3.156, 15.316], [7.894, 6.068, 7.497], [5.69, 2.862, 11.516], [7.062, 10.428, 5.55], [6.126, 2.717, 9.957], [6.581, 5.103, 5.438], [7.075, 1.338, 7.748], [5.059, 8.904, 5.313], [7.426, 7.683, 5.477], [5.12, 8.122, 9.962], [1.858, 10.282, 13.925], [6.229, 0.112, 10.056], [9.15, 6.365, 11.386], [0.003, 4.905, 6.025], [1.467, 10.311, 6.775], [2.9, 5.617, 5.819], [6.392, 8.9, 7.618], [5.436, 4.038, 5.904], [4.268, 3.578, 11.732], [3.085, 7.72, 11.643], [8.59, 1.413, 10.402], [0.161, 3.307, 5.872], [8.515, 2.015, 5.699], [6.813, 3.69, 12.32], [9.742, 2.64, 12.391], [3.192, 0.065, 10.169], [2.832, 2.602, 9.729], [6.788, 6.247, 16.894], [6.075, 1.37, 9.035], [7.073, 1.446, 6.13], [10.377, 5.223, 7.624], [4.625, 1.343, 8.327], [3.629, 8.592, 5.983], [8.841, 5.422, 10.002], [6.535, 8.962, 5.979], [9.963, 1.967, 6.402], [4.356, 5.309, 8.243], [5.512, 1.416, 12.199], [9.2, 5.596, 5.304], [2.775, 3.087, 11.282], [4.889, 9.438, 12.131], [4.703, 7.926, 11.528], [9.454, 9.96, 8.875], [1.372, 5.433, 5.351], [4.016, 4.548, 5.232], [2.956, 5.472, 7.445], [5.168, 4.098, 7.519], [2.117, 0.875, 7.849], [9.724, 3.808, 16.809], [3.246, 7.139, 5.412], [9.157, 5.873, 8.477], [7.388, 10.157, 12.487], [5.679, 7.441, 24.349], [7.716, 6.625, 18.137], [2.181, 10.255, 24.304], [7.286, 10.405, 20.302], [5.453, 1.124, 20.2], [2.181, 3.635, 22.814], [5.681, 8.887, 22.827], [3.44, 7.202, 18.829], [7.433, 5.05, 22.332], [11.512, 5.046, 16.505], [2.369, 9.033, 20.642], [4.779, 2.196, 17.679], [5.68, 3.634, 22.816], [11.192, 8.266, 18.512], [2.107, 3.132, 16.794], [7.432, 10.3, 22.342], [2.18, 5.0, 24.289], [9.178, 10.254, 24.303], [9.183, 5.002, 24.289], [3.931, 5.049, 22.333], [9.141, 3.924, 20.624], [8.589, 5.49, 12.622], [4.023, 10.086, 20.209], [9.178, 2.197, 24.345], [2.927, 8.314, 16.25], [9.178, 7.441, 24.348], [4.494, 9.789, 18.177], [7.429, 6.297, 23.919], [4.284, 2.718, 19.71], [5.678, 2.195, 24.347], [2.181, 8.888, 22.829], [8.785, 2.939, 18.666], [1.409, 1.646, 18.101], [3.931, 2.52, 22.532], [10.931, 7.774, 22.537], [9.18, 8.888, 22.828], [10.929, 10.3, 22.347], [3.984, 5.629, 20.282], [7.429, 7.774, 22.536], [3.93, 10.301, 22.345], [10.93, 6.295, 23.919], [10.929, 1.053, 23.928], [3.93, 6.296, 23.919], [2.818, 1.185, 19.42], [11.069, 4.788, 20.195], [2.18, 2.197, 24.344], [9.174, 8.016, 18.933], [7.43, 1.049, 23.926], [5.672, 9.095, 20.701], [4.422, 0.65, 16.551], [9.144, 8.709, 14.224], [4.102, 4.454, 18.558], [9.239, 8.555, 16.791], [8.89, 9.087, 20.566], [11.281, 5.517, 18.34], [10.929, 2.522, 22.533], [5.684, 10.253, 24.301], [1.967, 6.292, 20.628], [5.681, 5.0, 24.289], [5.476, 3.905, 20.747], [9.343, 6.4, 20.082], [10.848, 2.95, 19.072], [7.475, 5.411, 20.232], [10.931, 5.049, 22.332], [7.428, 2.521, 22.533], [9.179, 3.636, 22.814], [3.931, 7.775, 22.537], [2.503, 3.775, 20.591], [4.195, 3.879, 16.532], [3.93, 1.051, 23.927], [8.37, 1.319, 19.599], [2.18, 7.441, 24.348], [2.293, 1.871, 12.283], [6.113, 5.38, 13.885], [10.048, 10.401, 12.267], [4.486, 4.554, 14.456], [1.931, 7.696, 19.621], [8.58, 7.854, 11.452], [9.145, 7.445, 15.393], [8.435, 0.168, 16.353], [0.443, 1.182, 10.319], [1.868, 1.88, 14.532], [2.018, 9.951, 11.786], [1.94, 6.226, 10.408], [7.914, 1.9, 16.989], [10.042, 1.565, 15.184], [11.056, 3.828, 14.708], [10.71, 6.706, 15.657], [11.583, 9.074, 16.371], [7.602, 6.592, 15.493], [7.292, 4.146, 18.758], [5.516, 7.366, 16.997], [8.515, 3.769, 12.804], [5.943, 9.006, 17.594], [6.109, 10.08, 16.16], [8.782, 9.159, 12.598], [3.024, 5.603, 16.407], [5.778, 6.427, 20.249], [10.485, 0.333, 17.555], [6.001, 4.917, 16.446], [3.991, 2.094, 15.188], [7.415, 9.378, 18.435], [3.716, 7.043, 17.14], [2.376, 0.488, 16.527], [0.257, 6.463, 11.55]]}, "run_times": ["melt and quench of 2 cells with the learned potential PET-MAD, 64 runs (177 atoms): 2,208 to 4,843 s each on 4 vCPUs (AMD EPYC, Intel Xeon).", "r²SCAN relaxation, 127 runs (177 atoms): 506 to 12,526 s each on 16 vCPUs (AMD EPYC, Intel Xeon).", "HSE06 single point, 4 runs (177 atoms): 598 to 713 s each on 16 vCPUs (AMD EPYC).", "r²SCAN relaxation, with no result as it passed its time limit: 21,604 s on 16 vCPUs (AMD EPYC)."]}